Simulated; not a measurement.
{"formula": "Mg2C", "space_group": "Fm-3m", "property": "point defect", "of": {"defect": "P on C's site"}, "method": {"name": "r²SCAN supercell at one k-point, searched from several starting structures in PBEsol, corrected for its size, and set against HSE06's band edges", "program": "VASP 6.6.1, with our DFT code for the band edges and the permittivity, and pydefect 0.10.1 for the correction", "known_error": "Twenty donors' levels were 0.15 eV from measured ones on average, but the seven deeper than 0.1 eV were 0.4 off and the worst 1.4; formation energies were 0.5 eV off for Schottky and Frenkel pairs, nearly all in halides, and a like calculation of neutral oxygen vacancies was 0.8 eV off."}, "notes": ["Charges from +1 to −1 were calculated, in a supercell of 60 atoms whose images lie 10.1 Å apart. There, at one mean-value k-point, away from Γ, VASP relaxed nine defect structures with PBEsol, and then, with r²SCAN, the best at each charge that the defect held. A relaxation stops, often at its first step in the second functional, once it is predicted to gain under 4 meV more in the first or 8 meV in the second, and that gain is counted. One that runs out of steps may have up to 50 meV left. The size correction (after Kumagai and Oba) uses a static permittivity of 15.1.", "Aligned by the mean electrostatic potential, HSE06's valence-band top lies 0.40 eV below r²SCAN's, and its conduction-band bottom 0.11 eV below r²SCAN's, whose gap is 1.11 eV with the supercell's settings. Unless it is said below, a deep level stays put while those edges move, so its depth changes by that edge's shift.", "Only the nearest neighbours are listed, so longer bonds may be left out.", "The remaining notes are on the crystal's structure and ground state.", "The gap in r²SCAN is typically 20 to 30% too narrow, by our tests."], "caution": "Some of these results are doubtful; see the notes after them.", "structure": {"cell": {"a": 5.422}, "sites": [["Mg", "8c", 0.25, 0.25, 0.25], ["C", "4a", 0, 0, 0]], "relaxed_in": "r²SCAN", "starting_structure": "a calculated one from the Materials Cloud three-dimensional crystals database, as copied in the data set Massive Atomic Diversity"}, "values": {"host_band_gap_eV": 1.4, "stable_charges": [1, 0], "transition_levels": [{"charges": "+1/0", "above_valence_band_eV": 1.38, "below_conduction_band_eV": 0.02, "kind": "shallow donor"}], "formation_energy_with_fermi_level_at_valence_band_top_eV": {"+1": -0.79, "0": 0.59}, "formation_energy_with_fermi_level_in_mid_gap_eV": -0.09, "growth_for_these_energies": {"favours_the_defect": "most", "chemical_potentials_from_elements_at_0_K_eV": {"P": -2.06, "C": 0.0}, "in_equilibrium_with": ["the phases into which the crystal would decompose, in its place", "elemental C", "elemental Mg", "solid Mg₃P₂ from the Materials Project"]}}, "ground_state": {"method": "r²SCAN", "program": "our DFT code", "energy_above_hull_meV_per_atom": 161, "magnetic_order": "none"}, "notes_on_the_results": {"notes": ["The level (+1/0) is shallow: no deeper state of its electron was found by a search that began in PBEsol, and a hydrogen-like model with a calculated band mass of 0.27 free-electron masses binds it by roughly 0.016 eV.", "At a charge of +1, it has 8 Mg at 2.52 Å, where C had 8 Mg at 2.35 Å.", "These energies put the crystal 161 meV per atom above its competing phases of other formulas, so it is taken as level with them, which narrows the chemical potentials' range or fixes them.", "At a charge of −1 the extra electrons spread widely from each of the search's usual starting structures that settled in PBEsol, whose conduction band lies too low. So three distorted starting structures were relaxed again at a k-point where that band lies 0.58 eV higher. None gave a settled structure with those electrons localised in the gap. A DX centre isn't ruled out.", "With the Fermi level less than 0.79 eV above the valence-band top its energy is below zero, so it would form until it had pushed the Fermi level back. No growth is in equilibrium with so unstable a crystal. Its own atoms' chemical potentials are on average 0.16 eV higher than those that are used, and one element's may be many times that, which would shift the formation energies, but not the levels."]}, "run_times": {"this_property": ["Our DFT code, r²SCAN single point (3 atoms, 6×6×6 k-mesh): 4 s on 4 vCPUs (AMD EPYC).", "Our DFT code, HSE06 single point with band energies, 2 runs (3 atoms, 7×7×7 k-mesh): 7 s (bands at 1 k-point) and 10 s (bands at 3 k-points) on 16 vCPUs (AMD EPYC).", "Our DFT code, r²SCAN single point with band energies (3 atoms, 432 k-points, bands at 4 k-points): 4 s on 4 vCPUs (AMD EPYC).", "Our DFT code, r²SCAN DFPT Γ-point phonons, permittivity and Born charges with their ground state (3 atoms, 7×7×7 k-mesh, further k-points of its own for the field's response): 9 s on 4 vCPUs (AMD EPYC).", "pydefect, finite-size charge corrections, 8 runs: 2 s each on 4 vCPUs, summing to 16 s.", "Its runs, timed or not, include those on the perfect crystal, and any on an element, but not those behind its hull of competing phases."]}}